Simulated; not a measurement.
{"series": "Loss of X from SiX4 as a radical, in the gas", "what_changes": "the ligand X", "about": "These values are gathered from the members' own records, and the series may have further members that aren't given here. A pair of members is compared in the methods that have both. The methods disagree on it if two put it in opposite orders, each by more than any stated margin, and it's otherwise too close to tell if one is within that margin. Signs are counted likewise. A percentage is null where the mean size is within the margin. Agreement between methods doesn't show that they're right.", "quantities": [{"quantity": "the reaction's enthalpy at 298 K, in kJ/mol", "methods_and_checks": ["Single points, in Gaussian bases, on PBE0-D3(BJ) structures, with shared vibrational and spin–orbit terms. CCSD(T) is in a triple-zeta basis, with MP2's correction to quadruple zeta. A member may never have been made. The check that follows covers only the members that are marked as within it. On 36 measured main-group bond enthalpies (nearly all to H, halogens or alkyls, and none of them to Ga or In), ωB97M-V is off by a mean of 10 kJ/mol (3.1%), and passes the marks that were set beforehand."], "members": [{"member": "SiH4 (X = H)", "note": "It's within the check.", "ωB97M-V": 386.8, "PBE0-D3(BJ)": 365.3, "r²SCAN-D4": 366.0, "ωB97M(2)": 386.2, "CCSD(T)": 383.6}, {"member": "SiMe4 (X = Me)", "note": "It's within the check.", "ωB97M-V": 395.7, "PBE0-D3(BJ)": 372.7, "r²SCAN-D4": 356.8, "ωB97M(2)": 393.4, "CCSD(T)": 384.4}, {"member": "SiEt4 (X = Et)", "note": "It's within the check.", "ωB97M-V": 376.9, "PBE0-D3(BJ)": 350.9, "r²SCAN-D4": 333.7, "ωB97M(2)": 374.9, "CCSD(T)": 368.1}, {"member": "Si(nPr)4 (X = nPr, propyl)", "note": "It's within the check.", "ωB97M-V": 379.4, "PBE0-D3(BJ)": 352.9, "r²SCAN-D4": 335.9, "ωB97M(2)": 377.4, "CCSD(T)": 370.6}, {"member": "Si(iPr)4 (X = iPr, isopropyl)", "note": "It's within the check.", "ωB97M-V": 352.3, "PBE0-D3(BJ)": 322.1, "r²SCAN-D4": 303.0, "ωB97M(2)": 349.5, "CCSD(T)": 344.6}, {"member": "Si(iBu)4 (X = iBu, isobutyl)", "note": "It's within the check.", "ωB97M-V": 379.5, "PBE0-D3(BJ)": 348.4, "r²SCAN-D4": 329.9, "ωB97M(2)": 374.4}, {"member": "Si(tBu)4 (X = tBu, tert-butyl)", "note": "It's within the check.", "ωB97M-V": 302.2, "PBE0-D3(BJ)": 265.4, "r²SCAN-D4": 245.0, "ωB97M(2)": 299.6}, {"member": "Si(CF3)4 (X = CF3, trifluoromethyl)", "note": "It's within the check.", "ωB97M-V": 353.9, "PBE0-D3(BJ)": 320.9, "r²SCAN-D4": 314.5, "ωB97M(2)": 350.1, "CCSD(T)": 345.8}, {"member": "Si(vinyl)4 (X = vinyl, vinyl)", "ωB97M-V": 406.6, "PBE0-D3(BJ)": 376.4, "r²SCAN-D4": 351.2, "ωB97M(2)": 410.6, "CCSD(T)": 402.0}, {"member": "SiPh4 (X = Ph)", "ωB97M-V": 431.0, "PBE0-D3(BJ)": 403.2, "r²SCAN-D4": 379.3, "ωB97M(2)": 432.3}, {"member": "Si(SiH3)4 (X = SiH3, silyl)", "note": "It's within the check.", "ωB97M-V": 309.2, "PBE0-D3(BJ)": 298.6, "r²SCAN-D4": 283.1, "ωB97M(2)": 309.0, "CCSD(T)": 303.7}, {"member": "Si(SiMe3)4 (X = SiMe3, trimethylsilyl)", "note": "It's within the check.", "ωB97M-V": 333.3, "PBE0-D3(BJ)": 316.0, "r²SCAN-D4": 297.6, "ωB97M(2)": 329.2}, {"member": "SiF4 (X = F)", "note": "It's within the check.", "ωB97M-V": 681.2, "PBE0-D3(BJ)": 654.2, "r²SCAN-D4": 664.1, "ωB97M(2)": 675.5, "CCSD(T)": 686.8}, {"member": "SiCl4 (X = Cl)", "note": "It's within the check.", "ωB97M-V": 462.3, "PBE0-D3(BJ)": 443.7, "r²SCAN-D4": 441.7, "ωB97M(2)": 458.3, "CCSD(T)": 452.2}, {"member": "SiBr4 (X = Br)", "note": "It's within the check.", "ωB97M-V": 362.1, "PBE0-D3(BJ)": 355.2, "r²SCAN-D4": 351.8, "ωB97M(2)": 370.0, "CCSD(T)": 366.7}, {"member": "SiI4 (X = I)", "note": "It's within the check.", "ωB97M-V": 262.9, "PBE0-D3(BJ)": 262.6, "r²SCAN-D4": 251.2, "ωB97M(2)": 275.0, "CCSD(T)": 269.9}, {"member": "Si(NCO)4 (X = NCO, isocyanato)", "ωB97M-V": 521.1, "PBE0-D3(BJ)": 502.1, "r²SCAN-D4": 490.8, "ωB97M(2)": 523.2, "CCSD(T)": 517.1}, {"member": "Si(NH2)4 (X = NH2, amido)", "ωB97M-V": 482.8, "PBE0-D3(BJ)": 455.4, "r²SCAN-D4": 445.2, "ωB97M(2)": 482.9, "CCSD(T)": 476.3}, {"member": "Si(NHMe)4 (X = NHMe, methylamido)", "ωB97M-V": 451.7, "PBE0-D3(BJ)": 421.1, "r²SCAN-D4": 408.1, "ωB97M(2)": 451.0, "CCSD(T)": 446.8}, {"member": "Si(NHtBu)4 (X = NHtBu, tert-butylamido)", "ωB97M-V": 441.8, "PBE0-D3(BJ)": 407.6, "r²SCAN-D4": 391.1, "ωB97M(2)": 435.7}, {"member": "Si(NMe2)4 (X = NMe2, dimethylamido)", "ωB97M-V": 422.7, "PBE0-D3(BJ)": 390.5, "r²SCAN-D4": 373.0, "ωB97M(2)": 420.9, "CCSD(T)": 417.8}, {"member": "Si(NEtMe)4 (X = NEtMe, ethylmethylamido)", "ωB97M-V": 423.8, "PBE0-D3(BJ)": 390.4, "r²SCAN-D4": 372.5, "ωB97M(2)": 420.4}, {"member": "Si(NEt2)4 (X = NEt2, diethylamido)", "ωB97M-V": 423.4, "PBE0-D3(BJ)": 383.6, "r²SCAN-D4": 367.7, "ωB97M(2)": 418.2}, {"member": "Si(OH)4 (X = OH, hydroxo)", "ωB97M-V": 577.0, "PBE0-D3(BJ)": 549.4, "r²SCAN-D4": 547.7, "ωB97M(2)": 575.4, "CCSD(T)": 576.9}, {"member": "Si(OMe)4 (X = OMe, methoxo)", "ωB97M-V": 520.0, "PBE0-D3(BJ)": 486.7, "r²SCAN-D4": 480.6, "ωB97M(2)": 519.8, "CCSD(T)": 525.5}, {"member": "Si(OEt)4 (X = OEt, ethoxo)", "ωB97M-V": 524.2, "PBE0-D3(BJ)": 489.7, "r²SCAN-D4": 482.8, "ωB97M(2)": 521.7, "CCSD(T)": 528.6}, {"member": "Si(OiPr)4 (X = OiPr, isopropoxo)", "ωB97M-V": 537.7, "PBE0-D3(BJ)": 502.9, "r²SCAN-D4": 496.7, "ωB97M(2)": 535.4, "CCSD(T)": 540.3}, {"member": "Si(OtBu)4 (X = OtBu, tert-butoxo)", "ωB97M-V": 542.9, "PBE0-D3(BJ)": 502.6, "r²SCAN-D4": 495.6, "ωB97M(2)": 535.1}, {"member": "Si(OSiMe3)4 (X = OSiMe3, trimethylsiloxo)", "ωB97M-V": 613.8, "PBE0-D3(BJ)": 583.9, "r²SCAN-D4": 573.6, "ωB97M(2)": 609.2}, {"member": "Si(SH)4 (X = SH, sulfanyl)", "ωB97M-V": 367.3, "PBE0-D3(BJ)": 353.0, "r²SCAN-D4": 344.0, "ωB97M(2)": 366.9, "CCSD(T)": 358.9}], "agreement": {"margin": 4.0, "all methods": {"on_each_member's_sign": {"agree": 30, "disagree": 0}, "on_each_pair's_order": {"agree": 407, "disagree": 13, "too_close_to_tell": 15}}, "PBE0-D3(BJ) against ωB97M-V": {"on_each_member's_sign": {"agree": 30, "disagree": 0}, "on_each_pair's_order": {"agree": 413, "disagree": 3, "too_close_to_tell": 19}, "mean_difference": -26.6, "mean_absolute_difference_as_percent_of_the_mean_size": 6.1, "mean_absolute_difference_in_changes_between_members_as_percent_of_their_mean_size": 9.5}, "r²SCAN-D4 against ωB97M-V": {"on_each_member's_sign": {"agree": 30, "disagree": 0}, "on_each_pair's_order": {"agree": 410, "disagree": 11, "too_close_to_tell": 14}, "mean_difference": -38.4, "mean_absolute_difference_as_percent_of_the_mean_size": 8.8, "mean_absolute_difference_in_changes_between_members_as_percent_of_their_mean_size": 13.8}, "ωB97M(2) against ωB97M-V": {"on_each_member's_sign": {"agree": 30, "disagree": 0}, "on_each_pair's_order": {"agree": 422, "disagree": 0, "too_close_to_tell": 13}, "mean_difference": -1.48, "mean_absolute_difference_as_percent_of_the_mean_size": 0.8, "mean_absolute_difference_in_changes_between_members_as_percent_of_their_mean_size": 3.8}, "CCSD(T) against ωB97M-V": {"on_each_member's_sign": {"agree": 21, "disagree": 0}, "on_each_pair's_order": {"agree": 201, "disagree": 1, "too_close_to_tell": 8}, "mean_difference": -3.2, "mean_absolute_difference_as_percent_of_the_mean_size": 1.4, "mean_absolute_difference_in_changes_between_members_as_percent_of_their_mean_size": 6.0}}}, {"quantity": "the length of the bond that breaks, in Å", "methods_and_checks": ["Relaxed in PBE0-D3(BJ), in the DFT code. On 33 measured gas-phase bond lengths, PBE0-D3(BJ) is off by a mean of 0.009 Å (0.5%), and passes the marks that were set beforehand."], "members": [{"member": "SiH4 (X = H)", "PBE0-D3(BJ)": 1.484}, {"member": "SiMe4 (X = Me)", "PBE0-D3(BJ)": 1.876}, {"member": "SiEt4 (X = Et)", "PBE0-D3(BJ)": 1.884}, {"member": "Si(nPr)4 (X = nPr, propyl)", "PBE0-D3(BJ)": 1.884}, {"member": "Si(iPr)4 (X = iPr, isopropyl)", "PBE0-D3(BJ)": 1.904}, {"member": "Si(iBu)4 (X = iBu, isobutyl)", "PBE0-D3(BJ)": 1.893}, {"member": "Si(tBu)4 (X = tBu, tert-butyl)", "PBE0-D3(BJ)": 1.96}, {"member": "Si(CF3)4 (X = CF3, trifluoromethyl)", "PBE0-D3(BJ)": 1.935}, {"member": "Si(vinyl)4 (X = vinyl, vinyl)", "PBE0-D3(BJ)": 1.867}, {"member": "SiPh4 (X = Ph)", "PBE0-D3(BJ)": 1.873}, {"member": "Si(SiH3)4 (X = SiH3, silyl)", "PBE0-D3(BJ)": 2.336}, {"member": "Si(SiMe3)4 (X = SiMe3, trimethylsilyl)", "PBE0-D3(BJ)": 2.345}, {"member": "SiF4 (X = F)", "PBE0-D3(BJ)": 1.561}, {"member": "SiCl4 (X = Cl)", "PBE0-D3(BJ)": 2.022}, {"member": "SiBr4 (X = Br)", "PBE0-D3(BJ)": 2.192}, {"member": "SiI4 (X = I)", "PBE0-D3(BJ)": 2.431}, {"member": "Si(NCO)4 (X = NCO, isocyanato)", "PBE0-D3(BJ)": 1.684}, {"member": "Si(NH2)4 (X = NH2, amido)", "PBE0-D3(BJ)": 1.718}, {"member": "Si(NHMe)4 (X = NHMe, methylamido)", "PBE0-D3(BJ)": 1.717}, {"member": "Si(NHtBu)4 (X = NHtBu, tert-butylamido)", "PBE0-D3(BJ)": 1.717}, {"member": "Si(NMe2)4 (X = NMe2, dimethylamido)", "PBE0-D3(BJ)": 1.72}, {"member": "Si(NEtMe)4 (X = NEtMe, ethylmethylamido)", "PBE0-D3(BJ)": 1.723}, {"member": "Si(NEt2)4 (X = NEt2, diethylamido)", "PBE0-D3(BJ)": 1.724}, {"member": "Si(OH)4 (X = OH, hydroxo)", "PBE0-D3(BJ)": 1.631}, {"member": "Si(OMe)4 (X = OMe, methoxo)", "PBE0-D3(BJ)": 1.625}, {"member": "Si(OEt)4 (X = OEt, ethoxo)", "PBE0-D3(BJ)": 1.626}, {"member": "Si(OiPr)4 (X = OiPr, isopropoxo)", "PBE0-D3(BJ)": 1.626}, {"member": "Si(OtBu)4 (X = OtBu, tert-butoxo)", "PBE0-D3(BJ)": 1.625}, {"member": "Si(OSiMe3)4 (X = OSiMe3, trimethylsiloxo)", "PBE0-D3(BJ)": 1.619}, {"member": "Si(SH)4 (X = SH, sulfanyl)", "PBE0-D3(BJ)": 2.127}]}]}